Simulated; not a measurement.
{"formula": "Sc2GaAl2", "space_group": "P4/mbm", "property": "relaxed structure and formation energy", "method": {"name": "r²SCAN", "program": "dft", "known_error": "On alloys and other crystals with few anions or none in our tests, it missed measured formation enthalpies by 0.05 eV per atom and volumes by 1.5% on average. Its competing phases and elements may have used any of our builds. Put on one zero, their energies agreed within 0.13 meV per atom in nine of ten, but about one magnetic run in fifty ended in another state."}, "notes": ["A learned potential took the relaxation's first steps, and DFT finished it. No distortion of lower symmetry was looked for, except any that an order of spins or orbitals brings, so the crystal may be unstable against one.", "The hull is built from a list of measured and predicted phases of these elements, in the same method. Most of those were relaxed by a learned potential and then loosely by DFT, which in a few left the potential's cell as it was.", "In our tests the cohesive energies of 22 transition metals missed by 0.4 eV per atom on average, and a compound carries its elements' errors in proportion.", "The states at the Fermi level are averaged over about 0.1 eV.", "The formation energy is relative to hcp Sc (ferromagnetic in r²SCAN, unlike the real metal; the moments lower that metal by about 40 meV per Sc atom), α-Ga and fcc Al."], "structure": {"cell": {"a": 6.641, "c": 4.338}, "sites": [["Sc", "4g", 0.1662, 0.6662, 0], ["Ga", "2b", 0, 0, 0.5], ["Al", "4h", 0.3643, 0.8643, 0.5]], "relaxed_in": "r²SCAN", "before_relaxation": {"source": "a calculated one from the Alexandria database", "space_group": "P4/mbm", "cell": {"a": 6.699, "c": 4.32}, "sites": [["Sc", "4g", 0.1666, 0.6666, 0], ["Ga", "2b", 0, 0, 0.5], ["Al", "4h", 0.3648, 0.8648, 0.5]]}}, "values": {"formation_energy_eV_per_atom": -0.485, "energy_above_hull_meV_per_atom": 109, "cohesive_energy_eV_per_atom": 4.1, "band_gap_eV": 0.0, "states_at_fermi_level_per_eV_per_atom": 0.49, "unenhanced_sommerfeld_coefficient_mJ_per_K2_per_mol_of_atoms": 1.15, "density_g_per_cm3": 3.71, "volume_Å3_per_atom": 19.13, "magnetic_order": "none", "dimensions_of_bonding": 3, "is_polar": false, "nearest_neighbours_Å": {"Al–Al": 2.55, "Ga–Al": 2.58, "Sc–Al": 2.86}, "neighbours": {"Sc": "6 Al (2 at 2.86 and 4 at 2.96 Å), 5 Sc (1 at 3.12 and 4 at 3.50 Å) and 4 Ga at 3.29 Å", "Ga": "4 Al at 2.58 Å and 8 Sc at 3.29 Å [cuboctahedron]", "Al": "1 Al at 2.55 Å, 2 Ga at 2.58 Å and 6 Sc (2 at 2.86 and 4 at 2.96 Å)"}, "lowest_mixture_of_other_formulas": [{"formula": "ScAl2", "space_group": "Fd-3m", "share_of_atoms": 0.5, "formation_energy_eV_per_atom": -0.53, "structure_is_from": "the Materials Project"}, {"formula": "Sc2Ga2Al", "space_group": "P4/mbm", "share_of_atoms": 0.333, "formation_energy_eV_per_atom": -0.663, "structure_is_from": "Alexandria"}, {"formula": "Sc3Ga2", "space_group": "I4/mcm", "share_of_atoms": 0.167, "formation_energy_eV_per_atom": -0.643, "structure_is_from": "the Materials Project"}], "energy_above_that_mixture_meV_per_atom": 109}, "notes_on_the_results": {"notes": ["Another structure of this formula, one from Alexandria in space group Amm2, lies 71 meV per atom below the crystal. That structure has a formation energy of −0.556 eV per atom and 18.4 Å³ per atom, and is listed with 5 atoms in its primitive cell. On its own mesh of k-points, that structure's gap is zero in r²SCAN.", "No lower state came from starting with parallel or opposed spins."]}, "run_times": {"relaxation_and_ground_state": ["The learned potential PET-MAD, first guess at the structure, which DFT may not use (10 atoms): 12 s on 4 vCPUs (AMD EPYC).", "r²SCAN single point, 10 runs (10 atoms): from 7 s (160 k-points, light settings) to 50 s (160 k-points, spin-polarised, light settings) on 4 vCPUs (Intel Xeon), summing to 2.5 min.", "r²SCAN single point, 3 runs (20 atoms, spin-polarised, light settings): from 8 s to 11 s (both of those: 100 k-points) on 16 vCPUs (Intel Xeon), summing to 28 s.", "r²SCAN relaxation (10 atoms, 192 k-points, 6 steps): 17 s on 4 vCPUs (Intel Xeon).", "r²SCAN relaxation (10 atoms, 448 k-points, 4 steps): 6 s on 16 vCPUs (AMD EPYC).", "r²SCAN single point with band energies (10 atoms, 216 k-points, bands at 138 k-points): 26 s on 16 vCPUs (Intel Xeon).", "Together these used 28 vCPU-minutes."]}}